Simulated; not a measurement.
{"formula": "Cd2OS", "space_group": "I-42d", "property": "piezoelectric response", "method": {"name": "r²SCAN, from the Berry phases and stresses of strained cells, the Born charges and the vibrations at Γ, at 0 K", "program": "dft", "known_error": "In our tests of r²SCAN on three crystals like wurtzite, d₃₃ was 2 to 20% from the measured one, and a soft crystal's coefficients, or those whose electrons' and atoms' parts largely cancel, can be much further off."}, "notes": ["The coefficients are the independent ones of one domain, in Voigt's notation, with x along a and y in the plane of a and b. e is for a held strain, and d for a free crystal.", "The remaining notes are on the crystal's structure and ground state.", "The gap of an oxide of Zn, Cd, In or tetravalent Sn in r²SCAN is often half the real one."], "structure": {"cell": {"a": 5.477, "c": 10.806}, "sites": [["Cd", "8d", 0.1973, 0.25, 0.125], ["O", "4a", 0, 0, 0], ["S", "4b", 0, 0, 0.5]], "relaxed_in": "r²SCAN", "starting_structure": "a calculated one from the Alexandria database"}, "values": {"largest_longitudinal_e_C_per_m2": 0.66, "largest_longitudinal_d_pC_per_N": 12.5, "largest_shear_d_pC_per_N": 25.2, "size_of_hydrostatic_d_pC_per_N": 0.0, "largest_longitudinal_g_mV_m_per_N": 115, "largest_thickness_coupling_k2_percent": 3.7, "largest_shear_thickness_coupling_k2_percent": 11.6, "largest_clamped_film_e31f_C_per_m2": 0.7, "largest_harvesting_figure_GPa": 4.8, "e_C_per_m2": {"e14": -0.59, "e36": -0.55}, "d_pC_per_N": {"d14": -19.9, "d36": -25.1}, "elastic_constants_GPa": {"C11": 92.0, "C12": 76.0, "C13": 76.5, "C33": 92.0, "C44": 29.4, "C66": 21.9}}, "ground_state": {"method": "r²SCAN", "program": "dft", "energy_above_hull_meV_per_atom": 72, "magnetic_order": "none"}, "notes_on_the_results": {"notes": ["The longitudinal e is largest in size along (x, y, z) = (0.58, 0.58, 0.58), at −0.66 C/m². Of that, +0.71 comes from the electrons with the atoms held, and −1.37 from the atoms' shifts, to which the vibration at 245 cm⁻¹ (79% S and 16% Cd, by kinetic energy) gives −0.72.", "A plate's most nearly longitudinal thickness vibration has a coupling k² of up to 3.7%, with the plate's normal along (x, y, z) = (0.58, 0.58, 0.56). Along it, the static permittivity with the cell held is 10.9, and the stiffness against stretching is 117 GPa. A shear thickness vibration's k² is up to 11.6%, with the normal along (x, y, z) = (0.73, 0.00, 0.68). Its motion is along (x, y, z) = (0.00, 1.00, 0.00), with an e of 0.57 C/m² in size and a stiffness at zero field of 25.4 GPa. The static permittivity along that normal is 10.9.", "In a film that its substrate holds in the plane, the transverse coefficient e₃₁,f, which is the charge on its faces for a stretch in the plane, is up to 0.70 C/m² in size, with the film's normal along (x, y, z) = (0.54, 0.59, 0.60). With that normal, e₃₁,f is +0.70 C/m² for a stretch along (x, y, z) = (−0.19, 0.78, −0.60), against +0.68 for one across that. Of the +0.70, −0.75 comes from the electrons with the atoms held, and +1.45 from the atoms' shifts, to which the vibration at 245 cm⁻¹ (79% S and 16% Cd, by kinetic energy) gives +0.72. The harvesting figure e₃₁,f²/ε is up to 4.8 GPa, with the normal along (x, y, z) = (0.55, 0.59, 0.59), where the film's relative permittivity is 11.3.", "In size, the largest longitudinal d is 12.5 pC/N, along (x, y, z) = (0.58, 0.58, 0.58). The largest voltage coefficient g of a plate with electrodes on its faces, which is d over the free crystal's permittivity, both along its normal, is 115 mV m/N, along (x, y, z) = (0.58, 0.58, 0.57). The largest shear coefficient of any cut is 25.2 pC/N in size, with the field along c, and the shear in the plane normal to the field. The crystal isn't polar, so an equal pressure on all sides gives no polarisation."]}, "run_times": {"this_property": ["r²SCAN DFPT Γ-point phonons, permittivity and Born charges with their ground state (8 atoms, 245 k-points, further k-points of its own for the field's response): 54 s on 16 vCPUs (AMD EPYC).", "r²SCAN single point with Berry-phase polarisation, 4 runs (8 atoms, 9×9×9 k-mesh): 62 s to 2.9 min each on 4 vCPUs, summing to 8.3 min.", "r²SCAN single point with Berry-phase polarisation (8 atoms, 9×9×9 k-mesh): 25 s on 16 vCPUs (AMD EPYC).", "Together these used 54 vCPU-minutes."]}}